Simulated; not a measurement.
{"formula": "Ba4YIr3O12", "space_group": "C2/m", "property": "band gap and magnetic moments under pressure", "method": {"name": "r²SCAN, from cells of slightly less and more volume with the shape and atoms relaxed, at 0 K", "program": "dft", "known_error": "In our tests of r²SCAN on nine mostly stiff crystals without moments, the gap's dE/d ln V was on average 1.0 eV from the measured one and its dE/dP 7 meV per GPa, though a soft crystal's error per GPa can be many times that, and those tests say nothing of a magnet's slopes."}, "notes": ["The remaining notes are on the crystal's structure and ground state.", "The ground state's two gaps alone don't show whether spin–orbit coupling has inverted the bands.", "The magnetic orders were compared without spin–orbit coupling, which is strong on Ir, and can change which is lowest.", "r²SCAN can choose the wrong magnetic order, or give one to a crystal that really has none."], "caution": "Some of these results are doubtful; see the notes after them.", "values": {"gap_slope_with_pressure_meV_per_GPa": -14.4, "gap_slope_with_log_volume_eV": 1.7, "least_direct_gap_slope_with_log_volume_eV": 1.74, "log_moment_slope_with_log_volume": 1.57, "hydrostatic_bulk_modulus_GPa": 119}, "structure": {"cell": {"a": 10.121, "b": 5.928, "c": 10.431, "beta": 110.66}, "sites": [["Ba", "4i", 0.1278, 0, 0.3859], ["Ba", "4i", 0.2833, 0, 0.8586], ["Y", "2a", 0, 0, 0], ["Ir", "2d", 0, 0.5, 0.5], ["Ir", "4i", 0.4217, 0, 0.2421], ["O", "4i", 0.2286, 0, 0.1189], ["O", "4i", 0.3798, 0, 0.6186], ["O", "8j", 0.0321, 0.2613, 0.8645], ["O", "8j", 0.1153, 0.2608, 0.6315]], "relaxed_in": "r²SCAN", "starting_structure": "a guess, made by putting other elements into another crystal's structure, and relaxing or resizing it with learned potentials"}, "ground_state": {"method": "r²SCAN", "program": "dft", "energy_above_hull_meV_per_atom": 0, "band_gap_eV": 0.07, "band_gap_with_spin_orbit_eV": 0.14, "magnetic_order": "antiferromagnetic"}, "notes_on_the_results": {"notes": ["With 1% less and more volume (steps of 0.01 in ln V), and the shape and atoms relaxed, in the same magnetic order, the pressure changes by +1.21 and −1.16 GPa, which is a bulk modulus of 119 GPa. Each 1% of volume changes a by 0.39%, b by 0.39% and c by 0.36%, and the angles too.", "The r²SCAN gap changes by −17 meV when squeezed and by +17 meV when stretched, so dE/d ln V is 1.70 eV and dE/dP is −14.4 meV per GPa.", "The least direct gap changes by −18 meV when squeezed and by +17 meV when stretched, so its dE/d ln V is 1.74 eV and its dE/dP is −14.7 meV per GPa.", "The integral of the spin density's size, which is 0.11 μB per atom, changes by −1.52% when squeezed and by +1.61% when stretched, so d ln m/d ln V is 1.57.", "Its elastic constants didn't settle whether the structure is mechanically stable, and these results are for it with its symmetry kept.", "Spin–orbit coupling may invert the bands, and these values, which leave it out, could then be far off.", "The remaining notes are on the crystal's structure and ground state.", "Without a U, the gap in r²SCAN of a compound with moments on an open d shell can be several times too narrow."]}, "run_times": {"this_property": ["r²SCAN relaxation in a fixed cell, 9 runs (20 atoms, 300 k-points, spin-polarised): from 1.8 min (4 steps) to 4.5 min (6 steps) on 16 vCPUs (AMD EPYC), summing to 27 min.", "r²SCAN single point with band energies, 3 runs (20 atoms, 300 k-points, bands at 237 k-points, spin-polarised): 2.0 to 2.6 min each on 16 vCPUs (AMD EPYC), summing to 6.9 min.", "Together these used 9.2 vCPU-hours."]}}